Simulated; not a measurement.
{"formula": "AgCrSe2", "space_group": "R-3m", "property": "magnetic ordering temperature, exchange couplings and magnons", "method": {"name": "r²SCAN fit to collinear orders' energies, with a classical Monte Carlo", "program": "The DFT code and UppASD 6.0.2", "known_error": "On insulators in our tests, it came within a quarter of the measured ordering temperature for 8 of 17, and was mostly too high."}, "notes": ["These values belong to the calculated collinear order, which may well not be the real one, and another order would have others.", "The couplings are from the energies of collinear orders, with the relaxed crystal held. 14 runs were made, in cells of up to 16 atoms. The k-meshes have 60 to 128 points.", "The Curie–Weiss temperature is much rougher than an ordering temperature, and can have the wrong sign where couplings compete.", "With the same couplings, quantum spins S would have mean-field and Curie–Weiss temperatures (S + 1)/S times as large as these classical ones.", "For Cr, Mn, Fe and Ni, r²SCAN's couplings are about 1.2 to 2.2 times too strong (judging by Alaei et al., arXiv:2504.15764). Classical spins order too low, which partly hides that in the temperature.", "The remaining notes are on the crystal's structure and ground state.", "The crystal lies 33 meV per atom above another structure of this formula, a measured one (COD 9012117) in space group R3m.", "r²SCAN can choose the wrong magnetic order, or give one to a crystal that really has none."], "caution": "Some of these results are doubtful; see the notes after them.", "structure": {"cell": {"a": 3.72, "c": 19.918}, "sites": [["Ag", "3a", 0, 0, 0], ["Cr", "3b", 0, 0, 0.5], ["Se", "6c", 0, 0, 0.2372]], "relaxed_in": "r²SCAN", "starting_structure": "a calculated one from the Alexandria database"}, "values": {"neel_temperature_K": null}, "ground_state": {"method": "r²SCAN", "program": "dft", "energy_above_hull_meV_per_atom": 33, "magnetic_order": "antiferromagnetic"}, "notes_on_the_results": {"notes": ["The fit is too poor for any of the figures below to be given as a value. Such a misfit comes from couplings of more than two spins, from orbitals that are filled differently in different orders, or from longer couplings than could be fitted.", "They are fitted to E = −Σ J e·e over pairs of unit vectors, so a positive J favours parallel spins. There are 4 couplings, out to 7.4 Å, which take in those of longer bonds. Of the couplings, 2 are too small to tell from none, and taken as none. The fit misses the energies by 3.1 meV per spin, where those energies span 40 meV per spin. The spins are Cr 3.0 μB, by the orders' net moments.", "The chief couplings in meV, each with the first atom's number of such neighbours: Cr–Cr +8.6 (6 at 3.72 Å), −2.9 (6 at 7.44 Å).", "All of one atom's couplings add up to: Cr +34.4 meV.", "Cooled in UppASD, the model ends in a spiral or canted state, 0.72 meV per spin below this order. That gain is 4.0% of the cooled state's energy. In that state the Cr–Cr pairs at 3.72 Å that are parallel in this order have a mean cosine of +0.83, and the Cr–Cr pairs at 7.44 Å that are parallel in this order have a mean cosine of +0.41. The gain is under twice what the fit misses its own energies by, so it doesn't show which state is really lower.", "In a classical Monte Carlo (UppASD) the cooled state orders at 15 K, against 138 K in mean field. That state isn't the collinear order that was calculated. In one direction its order has next to no stiffness, since its layers or chains are hardly coupled or since couplings cancel, and a lone layer or chain of such spins never quite orders. So the Monte Carlo's figure is only an estimate: the temperature at which the order spreads across the finite sample that was simulated, or across one of its layers. Whether and where the real crystal orders would depend on its anisotropy and on quantum fluctuations, which are left out. The Curie–Weiss temperature is +133 K for these classical spins.", "The remaining notes are on the crystal's structure and ground state.", "Without a U, the gap in r²SCAN of a compound with moments on an open d shell can be several times too narrow."]}, "run_times": {"this_property": ["r²SCAN single point, 6 runs (8 atoms, spin-polarised): from 11 s to 24 s (both of those: 128 k-points) on 4 vCPUs (AMD EPYC), summing to 1.7 min.", "r²SCAN single point, 8 runs (16 atoms, spin-polarised): from 6 s (81 k-points) to 17 s (60 k-points) on 16 vCPUs (AMD EPYC), summing to 85 s.", "UppASD, classical Heisenberg Monte Carlo temperature scan with the model's ground state (2 spins and 12 couplings per cell, supercells of some thousands of spins): 69 s on 16 vCPUs (AMD EPYC).", "Together these used 48 vCPU-minutes."]}}